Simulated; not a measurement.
{"formula": "Fe2Pd6Al", "space_group": "Fmmm", "property": "orbital make-up of the electronic states", "method": {"name": "r²SCAN, with Löwdin's projections of the states", "program": "our DFT code", "known_error": "In our tests on 61 crystals, our DFT code and VASP agreed within 0.05 eV on a centre and 1 point on a share nine times in ten, but another choice of orbitals often changes a share by 10 to 60% of itself, and typically moves a centre by 0.1 eV, or by 0.3 for an early metal's d and 0.7 for a metal's p."}, "notes": ["Our DFT code projects the states on free atoms' orbitals, made orthogonal by Löwdin's method, and our own script averages over energy, so counts and shares are approximate.", "A shell's centre is the mean energy of the middle 80% of its filled states, over all its element's atoms, and its marks are the means around their 10% and 90% points. Its count includes its share of the bonds, so a formally empty shell has one too.", "Energies are from the Fermi level, and states are counted down to −12 eV, or −17 for Al 3p. A shell may have gaps between its marks, so its centre is a mean and needn't be a level. Weight in a distant band can pull a mark far out, and the centre too.", "Densities of states are of both spins, and are converged to about 5%, except beside narrow peaks and in dips. Those at the Fermi level are averaged over about 0.1 eV, so beside a steep edge they take in its tail.", "The rest of the states lies in shells that aren't named, such as most elements' outer s, or in no orbital, as between the atoms. Most metals' empty p shells aren't projected on, so their neighbours' counts and shares take in part of that weight.", "The remaining notes are on the crystal's structure and ground state.", "r²SCAN puts the magnetic metals Cr, Fe and Co too low in energy beside many of their compounds, so one that has been made can seem unstable, most of all where that element is among its competing phases.", "r²SCAN can give a metal moments that are too large, or that the real one lacks, and can choose the wrong order."], "structure": {"cell": {"a": 4.142, "b": 10.018, "c": 12.446}, "sites": [["Fe", "8i", 0, 0, 0.3326], ["Pd", "8h", 0, 0.3483, 0], ["Pd", "16m", 0, 0.1527, 0.166], ["Al", "4a", 0, 0, 0]], "relaxed_in": "r²SCAN", "starting_structure": "a calculated one from the Alexandria database"}, "values": {"filled_shells": {"Fe 3d": {"electrons_per_atom": 6.4, "centre_eV": -3.94, "lower_mark_eV": -5.6, "upper_mark_eV": -1.2}, "Pd 4d": {"electrons_per_atom": 9.4, "centre_eV": -3.16, "lower_mark_eV": -5.1, "upper_mark_eV": -1.3}, "Al 3p": {"electrons_per_atom": 2.2, "centre_eV": -4.19, "lower_mark_eV": -6.2, "upper_mark_eV": -0.9}}, "states_at_the_fermi_level_per_eV_per_atom": 0.47, "mean_states_per_eV_per_atom_in_ranges_from_the_fermi_level": {"−1.5 to 0 eV": 0.77, "−0.3 to 0 eV": 0.52, "0 to 0.3 eV": 0.55, "0 to 1.5 eV": 0.72}, "shares_at_the_fermi_level_percent": {"Fe 3d": 35, "Pd 4d": 35, "Al 3p": 7, "the rest": 23}, "states_at_the_fermi_level_per_eV_per_atom_of_its_element": {"Fe 3d": 0.74, "Pd 4d": 0.25, "Al 3p": 0.3}}, "ground_state": {"method": "r²SCAN", "program": "our DFT code", "energy_above_hull_meV_per_atom": 20, "magnetic_order": "ferromagnetic"}, "notes_on_the_results": {"notes": ["Within 1.5 eV of the Fermi level the density of states, per eV and atom and averaged over about 0.1 eV, is highest (1.60) at the lower end of that range. Within 1.5 eV of the Fermi level it is lowest (0.42) at −0.60 eV."]}, "run_times": {"this_property": ["Our DFT code, r²SCAN single point with density of states (9 atoms, 10×10×10 k-mesh, 18×18×18 k-mesh for the density of states, spin-polarised): 2.0 min on 16 vCPUs (AMD EPYC)."]}}